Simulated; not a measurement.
{"formula": "Sc2S3", "space_group": "C2/m", "property": "point defect", "of": {"defect": "Sc vacancy", "site": ["Sc", "2d", 0, 0.5, 0.5]}, "method": {"name": "r²SCAN supercell at one k-point, searched from several starting structures in PBEsol, corrected for its size, and set against HSE06's band edges", "program": "VASP 6.6.1, with our DFT code for the band edges and the permittivity, and pydefect 0.10.1 for the correction"}, "notes": ["At a charge of −1 or above, the vacancy's holes can bond the anions around it in many ways. So further starting structures brought those anions together, or moved one towards the empty site. The most promising new structures, if any, were also relaxed in r²SCAN, and count where it finds them clearly lower. A still lower one isn't ruled out.", "Only the nearest neighbours are listed, so longer bonds may be left out.", "The remaining notes are on the crystal's structure and ground state.", "The gap in r²SCAN is typically 20 to 30% too narrow, by our tests."], "caution": "Some of these results are doubtful; see the notes after them.", "values": {"host_band_gap_eV": 1.92, "stable_charges": [1, -1, -3], "transition_levels": [{"charges": "+1/-1", "above_valence_band_eV": 0.68, "below_conduction_band_eV": 1.24}, {"charges": "-1/-3", "above_valence_band_eV": 0.7, "below_conduction_band_eV": 1.21}], "formation_energy_with_fermi_level_at_valence_band_top_eV": {"+1": 2.03, "0": 2.96, "-1": 3.39, "-3": 4.8}, "formation_energy_with_fermi_level_in_mid_gap_eV": 1.92, "growth_for_these_energies": {"favours_the_defect": "most", "chemical_potentials_from_elements_at_0_K_eV": {"Sc": -5.48}, "in_equilibrium_with": ["elemental S"]}, "opposite_growth": {"chemical_potentials_from_elements_at_0_K_eV": {"Sc": -2.69}, "in_equilibrium_with": ["solid Sc₃S₄ (structure by analogy)"], "adds_to_formation_energy_eV": 2.79}, "capture_of_a_carrier": {"charge_before": 1, "captures": "electron", "zero_phonon_line_eV": 0.99, "relaxation_energy_eV": 0.86, "mean_phonon_energy_meV": 20, "huang_rhys_factor": 43.2, "classical_barrier_to_nonradiative_capture_eV": 0.01, "emission_peak_if_radiative_eV": null, "emission_width_at_300_K_eV": null}}, "structure": {"cell": {"a": 6.404, "b": 11.076, "c": 6.37, "beta": 109.55}, "sites": [["Sc", "2a", 0, 0, 0], ["Sc", "2d", 0, 0.5, 0.5], ["Sc", "4g", 0, 0.3328, 0], ["S", "4i", 0.2622, 0, 0.7556], ["S", "8j", 0.2487, 0.338, 0.7595]], "relaxed_in": "r²SCAN", "starting_structure": "a calculated one from the Materials Project"}, "ground_state": {"method": "r²SCAN", "program": "our DFT code", "energy_above_hull_meV_per_atom": 0, "magnetic_order": "none"}, "notes_on_the_results": {"notes": ["Charges from +1 to −3 were calculated, in a supercell of 50 atoms whose images lie 10.4 Å apart. There, at one mean-value k-point, away from Γ, VASP relaxed 28 defect structures with PBEsol, and then, with r²SCAN, the best at each charge that the defect held. A relaxation stops, often at its first step in the second functional, once it is predicted to gain under 4 meV more in the first or 8 meV in the second, and that gain is counted. One that runs out of steps may have up to 50 meV left. The size correction (after Kumagai and Oba) uses a static permittivity of 20 to 22 by axis. Of three sites it is on the one that is lowest at a charge of −3, by 0.63 and 0.63 eV in PBEsol. Its other charges were started only there, and on another site its levels may differ.", "Aligned by the mean electrostatic potential, HSE06's valence-band top lies 0.30 eV below r²SCAN's, and its conduction-band bottom 0.29 eV above r²SCAN's, whose gap is 1.33 eV with the supercell's settings. Unless it is said below, a deep level stays put while those edges move, so its depth changes by that edge's shift.", "The level (+1/−1) takes more than one electron at once (negative U), and there the charge 0 lies 0.25 eV higher. The level (−1/−3) takes more than one electron at once (negative U), and there the charge −2 lies 0.19 eV higher with its hole self-trapped (and its self-interaction taken out).", "At a charge of −3, its 6 nearest S (at first 2.59 Å away) move about 0.1 Å outwards. At a charge of −1, its 6 nearest S (at first 2.59 Å away) move by up to 0.2 Å outwards and 0.8 Å inwards, and two S have formed a bond of 2.09 Å. At a charge of +1, one S atom nearby moves 2.1 Å towards the site, and then has 2 S at 2.08 Å.", "At a charge of +1 the defect can capture an electron from the conduction-band bottom, which frees 0.99 eV. The atoms then move, by 3.6 amu^½ Å in mass-weighted distance, and give 0.86 eV to phonons, so the emission peaks at 0.13 eV. Of that relaxation, 0.13 eV is the correction for the cell's size, mostly for the ions' polarisation beyond it. The motion and its forces are only those within the cell. By the forces that set off that motion, the phonons' mean energy is 20 meV, and so the Huang–Rhys factor is 43. That makes the band 0.31 eV wide at half its height in the cold, and 0.51 eV at 300 K. The two states' parabolas cross 0.01 eV up, which is the classical barrier to capture without light. Any error in HSE06's gap passes into these energies. This capture is at the level (+1/0), 0.93 eV above the valence-band top and 0.99 eV below the conduction-band bottom. That isn't among the levels above, since the state at a charge of 0 misses being stable by 0.25 eV where it comes nearest. In that state, with one unpaired electron and 67% of the atoms' spin on two S, one S atom nearby moves 1.8 Å towards the site, and then has 1 S at 2.02 Å. Stiff modes rule the phonons' mean energy, so the Huang–Rhys factor is a lower bound. By these energies so much of what the capture frees goes to phonons that it would hardly give light, so its peak and width are only for information. In our tests in GaN, this method's emission peaks were 0.15 to 0.9 eV too low.", "With the Fermi level at the valence-band top, the formation energy is 4.29 eV at a charge of −2. By these runs that charge is never stable.", "With the Fermi level less than 0.32 eV below the conduction-band bottom its energy is below zero, so it would form until it had pushed the Fermi level back.", "Another form of this crystal is 4 meV per atom lower, so this one may be unstable to a distortion that this supercell can't hold."], "on_the_method": {"known_error": "This sort of defect wasn't checked systematically, but donors' levels deeper than 0.1 eV were 0.4 eV from measured ones on average, and anion vacancies' 0.6 eV; formation energies were 0.5 eV off for Schottky and Frenkel pairs, nearly all in halides, and a like calculation of neutral oxygen vacancies was 0.8 eV off."}}, "run_times": {"this_property": ["Our DFT code, r²SCAN single point (10 atoms, 36 k-points): 8 s on 4 vCPUs (AMD EPYC).", "Our DFT code, HSE06 single point with band energies (10 atoms, 80 k-points, bands at 2 k-points): 86 s on 16 vCPUs (AMD EPYC).", "Our DFT code, r²SCAN single point with band energies (10 atoms, 100 k-points, bands at 4 k-points): 8 s on 4 vCPUs (AMD EPYC).", "Our DFT code, r²SCAN DFPT Γ-point phonons, permittivity and Born charges with their ground state (10 atoms, 80 k-points, further k-points of its own for the field's response): 44 s on 16 vCPUs (AMD EPYC).", "pydefect, finite-size charge corrections, 36 runs: 2 to 4 s each on 4 vCPUs, summing to 93 s.", "Its runs, timed or not, include those on the perfect crystal, and any on an element, but not those behind its hull of competing phases."]}}